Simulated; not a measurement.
{"formula": "Ba2ZnIn2", "space_group": "C2/m", "property": "relaxed structure and formation energy", "method": {"name": "r²SCAN", "program": "dft", "known_error": "On alloys and other crystals with few anions or none in our tests, it missed measured formation enthalpies by 0.05 eV per atom and volumes by 1.5% on average. Its competing phases and elements may have used any of our builds. Put on one zero, their energies agreed within 0.13 meV per atom in nine of ten, but about one magnetic run in fifty ended in another state."}, "notes": ["A learned potential took the relaxation's first steps, and DFT finished it. No distortion of lower symmetry was looked for, except any that an order of spins or orbitals brings, so the crystal may be unstable against one.", "The hull is built from a list of measured and predicted phases of these elements, in the same method. Most of those were relaxed by a learned potential and then loosely by DFT, which in a few left the potential's cell as it was.", "The states at the Fermi level are averaged over about 0.1 eV.", "A label such as Ba1 counts that element's sites, in the structure's order.", "The formation energy is relative to bcc Ba, hcp Zn and tetragonal In.", "Our list of phases has no other structure of this formula, so none was compared."], "structure": {"cell": {"a": 11.926, "b": 5.219, "c": 12.247, "beta": 116.93}, "sites": [["Ba", "4i", 0.0883, 0, 0.3834], ["Ba", "4i", 0.3177, 0, 0.8361], ["Zn", "4i", 0.3671, 0, 0.1452], ["In", "4i", 0.0918, 0, 0.9459], ["In", "4i", 0.387, 0, 0.3842]], "relaxed_in": "r²SCAN", "before_relaxation": {"source": "a calculated one from the Alexandria database", "space_group": "C2/m", "cell": {"a": 12.061, "b": 5.224, "c": 12.342, "beta": 117.12}, "sites": [["Ba", "4i", 0.0875, 0, 0.385], ["Ba", "4i", 0.3181, 0, 0.8346], ["Zn", "4i", 0.367, 0, 0.1447], ["In", "4i", 0.0912, 0, 0.9447], ["In", "4i", 0.383, 0, 0.3839]]}}, "values": {"formation_energy_eV_per_atom": -0.455, "energy_above_hull_meV_per_atom": 57, "cohesive_energy_eV_per_atom": 2.52, "band_gap_eV": 0.0, "states_at_fermi_level_per_eV_per_atom": 0.68, "unenhanced_sommerfeld_coefficient_mJ_per_K2_per_mol_of_atoms": 1.61, "density_g_per_cm3": 5.57, "volume_Å3_per_atom": 33.98, "magnetic_order": "none", "dimensions_of_bonding": 3, "is_polar": false, "nearest_neighbours_Å": {"Zn–In": 2.83, "Ba–Zn": 3.49, "Ba–In": 3.51}, "neighbours": {"Ba1": "6 In at 3.55 to 3.77 Å, 2 Zn at 3.91 Å and 6 Ba (3 at 4.25, 1 at 4.35 and 2 at 4.46 Å)", "Ba2": "4 Zn (2 at 3.49, 1 at 3.56 and 1 at 3.66 Å), 7 In at 3.51 to 3.91 Å and 4 Ba (2 at 4.25, 1 at 4.35 and 1 at 4.38 Å)", "Zn": "4 In (1 at 2.83, 2 at 2.96 and 1 at 3.08 Å) and 6 Ba at 3.49 to 3.91 Å", "In1": "3 Zn (2 at 2.96 and 1 at 3.08 Å), 1 In at 3.03 Å and 6 Ba at 3.51 to 3.91 Å", "In2": "1 Zn at 2.83 Å, 1 In at 2.89 Å (Zn–In–In 128°) and 7 Ba at 3.55 to 3.77 Å"}, "lowest_mixture_of_other_formulas": [{"formula": "BaIn", "space_group": "Cmcm", "share_of_atoms": 0.64, "formation_energy_eV_per_atom": -0.579, "structure_is_from": "the Materials Project"}, {"formula": "BaZn5", "space_group": "Cmcm", "share_of_atoms": 0.24, "formation_energy_eV_per_atom": -0.26, "structure_is_from": "the Materials Project"}, {"formula": "BaIn2", "space_group": "Imma", "share_of_atoms": 0.12, "formation_energy_eV_per_atom": -0.655, "structure_is_from": "the Materials Project"}], "energy_above_that_mixture_meV_per_atom": 57}, "notes_on_the_results": {"notes": ["No lower state came from starting with parallel or opposed spins."]}, "run_times": {"relaxation_and_ground_state": ["The learned potential PET-MAD, first guess at the structure, which DFT may not use (10 atoms): 16 s on 4 vCPUs (AMD EPYC).", "r²SCAN single point, 3 runs (10 atoms): from 15 s (120 k-points, light settings) to 22 s (30 k-points, spin-polarised) on 4 vCPUs (AMD EPYC), summing to 52 s.", "r²SCAN single point, 8 runs: from 11 s (10 atoms, 120 k-points, spin-polarised, light settings) to 16 s (20 atoms, 60 k-points, spin-polarised, light settings) on 16 vCPUs (AMD EPYC), summing to 1.8 min.", "r²SCAN relaxation (10 atoms, 128 k-points, 5 steps): 14 s on 16 vCPUs (AMD EPYC).", "r²SCAN single point with band energies (10 atoms, 128 k-points, bands at 221 k-points): 23 s on 16 vCPUs (AMD EPYC).", "Together these used 44 vCPU-minutes."]}}